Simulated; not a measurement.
{"formula": "Ga2TeS2", "space_group": "I4_1md", "property": "point defect", "of": {"defect": "S vacancy"}, "method": {"name": "HSE06 supercell at one k-point, with the atoms held where r²SCAN+rVV10 left them after a search in PBEsol, and corrected for its size", "program": "VASP 6.6.1, with our DFT code for the band gap and the permittivities, and pydefect 0.10.1 for the correction", "known_error": "Seven anion vacancies' levels were 0.5 eV from measured ones on average."}, "notes": ["Charges from +2 to −4 were calculated, in a supercell of 50 atoms whose images lie 10.1 Å apart. There, at one mean-value k-point, away from Γ, VASP relaxed 19 defect structures with PBEsol, and then, with r²SCAN+rVV10, the best at each charge that the defect held. A relaxation stops, often at its first step in the second functional, once it is predicted to gain under 4 meV more in the first or 8 meV in the second, and that gain is counted. One that runs out of steps may have up to 50 meV left. The size correction (after Kumagai and Oba) uses a static permittivity of 7.4 to 9.1 by axis.", "The remaining notes are on the crystal's structure and ground state.", "The gap in r²SCAN+rVV10 is typically 20 to 30% too narrow, by our tests.", "With spin–orbit coupling a gap in r²SCAN+rVV10 is usually too narrow, so it needn't be nearer the real one than the gap without."], "caution": "Some of these results are doubtful; see the notes after them.", "structure": {"cell": {"a": 7.079, "c": 10.117}, "sites": [["Ga", "8b", 0, 0.2222, 0], ["Te", "4a", 0, 0, 0.5883], ["S", "8b", 0, 0.2579, 0.2248]], "relaxed_in": "r²SCAN+rVV10", "starting_structure": "a calculated one from the Materials Project"}, "values": {"host_band_gap_eV": 3.02, "stable_charges": [2, 0, -1, -2], "transition_levels": [{"charges": "+2/0", "above_valence_band_eV": 0.56, "below_conduction_band_eV": 2.46}, {"charges": "0/-1", "above_valence_band_eV": 2.11, "below_conduction_band_eV": 0.9}, {"charges": "-1/-2", "above_valence_band_eV": 2.19, "below_conduction_band_eV": 0.82}]}, "ground_state": {"method": "r²SCAN+rVV10", "program": "our DFT code", "energy_above_hull_meV_per_atom": 0, "magnetic_order": "none"}, "notes_on_the_results": {"notes": ["VASP then ran HSE06 on six of the defect's structures and on the perfect cell, with the atoms held. Those are the states that were stable in r²SCAN or might become so, and the hybrid hasn't tested any other charge. The valence-band top is the perfect cell's highest level, moved by r²SCAN's step from its k-point to the true top, and the gap of 3.0 eV is HSE06's by our DFT code. These values leave out spin–orbit coupling, which narrows the ground state's gap by 0.12 eV.", "As the Fermi level rises through the gap, the defect's charge goes from +2 to 0, then −1, then −2. (+2/0) lies 0.56 eV above the valence-band top and 2.46 eV below the conduction-band bottom. It takes more than one electron at once (negative U), and there the charge +1 lies 1.05 eV higher. (0/−1) lies 2.11 eV above the valence-band top and 0.90 eV below the conduction-band bottom. (−1/−2) lies 2.19 eV above the valence-band top and 0.82 eV below the conduction-band bottom.", "Counting from the valence-band top, the study from r²SCAN+rVV10's energies, in the same gap, has (+2/0) at 0.44 eV; (0/−1) at 1.96 eV; (−1/−2) at 2.13 eV.", "At a charge of +2, its 3 nearest Ga (at first 2.29 to 2.34 Å away) move by 0.6 to 0.9 Å outwards. At a charge of 0, its 3 nearest Ga (at first 2.29 to 2.34 Å away) move by up to 0.7 Å outwards and 0.5 Å inwards. At a charge of −1, with one unpaired electron and 78% of the atoms' spin on two Ga and two Te, its 3 nearest Ga (at first 2.29 to 2.34 Å away) move by 0.2 to 0.6 Å inwards. At a charge of −2, its 3 nearest Ga (at first 2.29 to 2.34 Å away) move by 0.3 to 0.7 Å inwards.", "The charge −1 is stable by only 0.04 eV, which is within this method's error, so it may not be stable at all. HSE06 often makes so wide a gap too narrow, by a few tenths of an eV or, in the widest, by over 2 eV, so levels may lie further from one edge or both than is given, and one just inside the true gap may be missed."]}, "run_times": {"this_property": ["Our DFT code, r²SCAN single point, 2 runs (10 atoms): 7 s (75 k-points) and 13 s (144 k-points) on 4 vCPUs.", "Our DFT code, r²SCAN single point with band energies, 3 runs (10 atoms, 75 k-points): from 12 s (bands at 4 k-points) to 16 s (bands at 43 k-points) on 4 vCPUs, summing to 42 s.", "Our DFT code, HSE06 single point with band energies (10 atoms, 75 k-points, bands at 2 k-points): 81 s on 16 vCPUs (AMD EPYC).", "Our DFT code, r²SCAN DFPT Γ-point phonons, permittivity and Born charges with their ground state (10 atoms, 75 k-points, further k-points of its own for the field's response): 33 s on 16 vCPUs (AMD EPYC).", "pydefect, finite-size charge corrections, 27 runs: 2 to 5 s each on 4 vCPUs (AMD EPYC), summing to 83 s.", "Its runs, timed or not, include those on the perfect crystal, and the semilocal search for the defect's structures."]}}